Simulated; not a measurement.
{"formula": "Mg2Cr3O8", "space_group": "P-1", "property": "magnetic ordering temperature, exchange couplings and magnons", "method": {"name": "r²SCAN+U (U = 1 eV on Cr) fit to collinear orders' energies, with a classical Monte Carlo", "program": "The DFT code and UppASD 6.0.2", "known_error": "On oxides and fluorides with a U it was mostly too low, and came within a quarter of the measured ordering temperature for 7 of 9 in our first test but only 1 of 11 in a second, where it gave 0.1 to 2 times the measured one, and it was far too high for a ferromagnetic iodide."}, "notes": ["These values belong to the calculated collinear order, which may well not be the real one, and another order would have others.", "The couplings are from the energies of collinear orders, with the relaxed crystal held. 27 runs were made, in cells of up to 26 atoms. The k-meshes have 75 to 150 points.", "The Curie–Weiss temperature is much rougher than an ordering temperature, and can have the wrong sign where couplings compete.", "A coupling's neighbours are the number of such pairs that an atom of its first site has, on average.", "With the same couplings, quantum spins S would have mean-field and Curie–Weiss temperatures (S + 1)/S times as large as these classical ones.", "With a U the couplings and magnons may still be too strong. Classical spins order too low, which can hide that in the temperature.", "An element's sites are numbered as they come in the structure.", "The remaining notes are on the crystal's structure and ground state.", "r²SCAN+U can choose the wrong magnetic order, or give one to a crystal that really has none.", "With a U, an order of the d orbitals can distort a crystal far more than it really does."], "caution": "Some of these results are doubtful; see the notes after them.", "values": {"curie_temperature_K": 112, "mean_field_temperature_K": 236, "curie_weiss_temperature_K": 234, "model_keeps_the_order": true, "magnon_bandwidth_meV": 112, "spin_wave_stiffness_meV_Å2": 58, "exchange_stiffness_pJ_per_m": 1.0, "mean_spins_with_what_they_induce_μB": {"Cr1": 2.0, "Cr2": 2.0}, "chief_couplings": [{"pair": "Cr2–Cr2", "distance_Å": 2.77, "neighbours": 1, "J_meV": 13.9}, {"pair": "Cr2–Cr2", "distance_Å": 3.04, "neighbours": 1, "J_meV": 7.1}, {"pair": "Cr2–Cr2", "distance_Å": 5.3, "neighbours": 1, "J_meV": 1.1}, {"pair": "Cr1–Cr2", "distance_Å": 2.88, "neighbours": 2, "J_meV": 2.6}, {"pair": "Cr1–Cr2", "distance_Å": 2.89, "neighbours": 2, "J_meV": 27.8}, {"pair": "Cr1–Cr2", "distance_Å": 4.65, "neighbours": 2, "J_meV": 0.6}, {"pair": "Cr1–Cr2", "distance_Å": 4.86, "neighbours": 2, "J_meV": 1.1}, {"pair": "Cr1–Cr2", "distance_Å": 5.0, "neighbours": 2, "J_meV": 0.9}, {"pair": "Cr1–Cr1", "distance_Å": 4.9, "neighbours": 2, "J_meV": 2.4}]}, "structure": {"cell": {"a": 4.902, "b": 5.647, "c": 5.796, "alpha": 111.83, "beta": 91.23, "gamma": 113.61}, "sites": [["Mg", "2i", 0.1871, 0.4284, 0.6692], ["Cr", "1a", 0, 0, 0], ["Cr", "2i", 0.4986, 0.978, 0.2538], ["O", "2i", 0.076, 0.7985, 0.1584], ["O", "2i", 0.0869, 0.7681, 0.6884], ["O", "2i", 0.4409, 0.2204, 0.0841], ["O", "2i", 0.4586, 0.2205, 0.5828]], "relaxed_in": "r²SCAN+U (U = 1 eV on Cr)", "starting_structure": "a calculated one from the Alexandria database"}, "ground_state": {"method": "r²SCAN+U", "program": "dft", "energy_above_hull_meV_per_atom": 88, "magnetic_order": "ferromagnetic", "kind_of_order_is_decided_in_this_method": false}, "notes_on_the_results": {"notes": ["They are fitted to E = −Σ J e·e over pairs of unit vectors, so a positive J favours parallel spins. There are 16 couplings, out to 5.6 Å, which take in those of longer bonds. Of the couplings, 7 are too small to tell from none, and taken as none. The fit has no separate term for one bond within that reach, at 5.65 Å, so its coupling is either missing or taken in by others. The fit misses the energies by 0.38 meV per spin, where those energies span 55 meV per spin. With only 7 of the couplings it misses by 0.93, so the others may be standing in for something else, and the results are rough.", "All of one atom's couplings add up to: Cr1 +71.0, Cr2 +55.1 meV.", "In the model this order is stable against every small turn, so no spiral, canting or other order lies lower.", "The magnons are from linear spin-wave theory without anisotropy. Their stiffness is the geometric mean of three principal values that run from 17 to 170 meV Å².", "The remaining notes are on the crystal's structure and ground state.", "The crystal's relaxation began in space group C2/m with 13 atoms in the primitive cell, and didn't keep that symmetry.", "Another structure of this formula, one from the Materials Project in space group P6_3mc, lies 16 meV per atom below the crystal.", "The magnetic order is undecided, since the lowest states are too close to rank with confidence.", "The gap depends on the order: in r²SCAN+U and on the same k-points, another state, with opposed spins and no net moment, has a gap that is 0.19 eV wider.", "In our tests on oxides of tetravalent or pentavalent Cr, so narrow a gap in r²SCAN with a U was typically a quarter of HSE06's. So it may be several times too narrow, though the only one that we could set against measurement was too wide."]}, "run_times": {"this_property": ["r²SCAN+U single point, 27 runs (spin-polarised): from 11 s to 29 s (both of those: 26 atoms, 75 k-points) on 16 vCPUs, summing to 7.5 min.", "UppASD, classical Heisenberg Monte Carlo temperature scan with the model's ground state and spin waves (3 spins and 14 couplings per cell, supercells of some thousands of spins): 16 s on 16 vCPUs (AMD EPYC).", "Together these used 2.1 vCPU-hours."]}}